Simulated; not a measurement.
{"formula": "PaSb2", "space_group": "P4/nmm", "property": "plasma frequency and Fermi velocity", "method": {"name": "r²SCAN+rVV10", "program": "The DFT code and BoltzTraP2 26.3.1", "known_error": "In our tests on 28 metals, its plasma frequencies missed the measured ones by 13% in the median and were mostly too high, most of all in the magnets Fe and FeSn, at 1.7 and 2.6 times the measured."}, "notes": ["BoltzTraP2 interpolated the bands from 1088 irreducible k-points. The sums over the Fermi surface are at 300 K, without spin–orbit coupling. The plasma frequency is Drude's, unscreened. All electrons are taken to have one mean free path λ, which isn't calculated. Correlations that make electrons heavier are left out.", "In reality an actinide's 5f bands are much changed by spin–orbit coupling and by correlation, which are left out, so these figures are only a rough guide wherever those bands reach the Fermi level.", "These are the figures of the magnetic order that is given, and can change much with that order.", "The remaining notes are on the crystal's structure and ground state.", "Few compounds of Pa have been made, so a missing competing phase is likelier than usual.", "A partly filled 5f shell has several states in r²SCAN, and a calculation can end in one that is up to 0.1 eV per atom above the lowest, with another gap and another ranking of the magnetic orders. In our tests, r²SCAN's volumes for metals with moments on uranium, plutonium or americium ran from 6% too small to 15% too large.", "The ground state's moments on protactinium are the spins alone, without the orbital moments that spin–orbit coupling brings. The real moments on protactinium, and their order, may be quite different, and in many such metals they vanish.", "DFT can miss strong correlation in the 5f bands of protactinium, so the real states at the Fermi level may be quite different."], "caution": "The crystal's structure or ground state is in some doubt; see the notes after the results.", "values": {"plasma_frequency_eV": 3.07, "rms_fermi_velocity_1e5_m_per_s": 3.57, "resistivity_times_mean_free_path_1e-16_ohm_m2": 21.4, "lowest_plasma_frequency_eV": 1.07, "highest_plasma_frequency_eV": 3.68, "resistivity_times_mean_free_path_along_best_axis_1e-16_ohm_m2": 15.2, "resistivity_times_mean_free_path_along_worst_axis_1e-16_ohm_m2": 116}, "structure": {"origin_choice": 2, "cell": {"a": 4.309, "c": 8.733}, "sites": [["Pa", "2c", 0.25, 0.25, 0.2754], ["Sb", "2a", 0.75, 0.25, 0], ["Sb", "2c", 0.25, 0.25, 0.6371]], "relaxed_in": "r²SCAN+rVV10", "starting_structure": "a calculated one from the Materials Project"}, "ground_state": {"method": "r²SCAN+rVV10", "program": "dft", "energy_above_hull_meV_per_atom": 0, "magnetic_order": "antiferromagnetic", "kind_of_order_is_decided_in_this_method": false}, "notes_on_the_results": {"notes": ["The plasma frequency is 3.68 eV in the ab plane and 1.07 along c, with a root mean square of 3.07. On their own k-mesh, these sums have 0.77 states per eV and atom at the Fermi level.", "The resistivity times λ is 15.2 × 10⁻¹⁶ Ω m² in the ab plane and 116 along c, with a harmonic mean of 21.4.", "The remaining notes are on the crystal's structure and ground state.", "The magnetic order is undecided, since the lowest states are too close to rank with confidence. Only some starts reach its moments, and DFT often gives such a metal moments that the real one lacks, so this one's may not be real.", "Spin–orbit coupling takes the ground state's density of states at the Fermi level from 0.78 to 1.02 per eV per atom. So large a change may come from a sharp peak, and is then unreliable.", "The moments vanish in a run with spin–orbit coupling, so the magnetic order that is given may exist only without it."]}, "run_times": {"this_property": ["r²SCAN+rVV10 single point with band energies, 10 runs (12 atoms, 256 k-points, spin-polarised): from 37 s (bands at 40 k-points) to 2.6 min (bands at 544 k-points) on 16 vCPUs (AMD EPYC), summing to 15 min.", "BoltzTraP2, band interpolation and Boltzmann transport, 5 runs (12 atoms, 28 bands): from 9 s (84 irreducible k-points) to 25 s (1,088 irreducible k-points) on 4 vCPUs, summing to 70 s.", "Together these used 4.0 vCPU-hours."]}}